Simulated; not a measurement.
{"material": "amorphous SiO₂/largely crystalline HfO₂ with an oxide layer of Gd, at 10.9×10¹⁴ cations/cm²", "family": "thinner and thicker dipole layers between amorphous silica and largely crystalline hafnia", "design": {"dopant": "Gd", "codopant": null, "share": 50, "cations": 12}, "added_cations_1e14_per_cm2": {"Gd": 10.88}, "method": "Learned potentials made this structure. NEP89 quenched the two films, and PET-MAD relaxed them, and then, with every mass set to 25 u, melted the middle of the stack at 5000 K, held it at 3200 K for 4.5 ps, cooled it to 1400 K in 9 ps and then to 100 K, and relaxed it. r²SCAN in VASP at 420 eV (PAW, Γ point, dipole correction) then relaxed it for up to 12 steps, towards 0.12 eV/Å. Atoms tagged 0 stayed where the potentials put them, and those tagged 2 moved as one body. A threshold shift is the vacuum step of a blank, which is the same stack with a layer of HfO₂, less this stack's. The learned potential is poor for open 4f shells, so it melted Y in place of Gd, and only the DFT relaxation tells the two apart. There Gd is trivalent, with its 4f electrons held in the core, so their levels are left out of the gap. Our DFT code has no PAW file of Eu, Gd or Yb with 4f in the core, so VASP calculated these cells. The undoped ones are our DFT code's. The blank's layer has as many cations as this one. What HSE06 adds to the blank is taken from a blank with eight. No cell was tested for whether bonds still join the silica to the hafnia.", "check_against_measurements": "At this dose the method failed its check. With La, Al and Y, mean shifts from the blank were 0.37 V off, where predicting no shift gives 0.29, though the three came out in the measured order. From the stack with no layer, which wasn't the check's zero, they were 0.20 V off. The measured values were interpolated or scaled from other doses, and the other elements and quantities are unchecked at this one. Measured with Gd alone, in other stacks: about −0.35 V from a cap of unknown dose, though +0.11 V without the gate's silicon overlayer (Caraveo-Frescas et al., Applied Physics Letters, 2012).", "limits": "There is no silicon channel, gate metal or fixed charge, and the layer was put at the interface by hand. The potentials have no explicit long-range electrostatics. PET-MAD's energies favour large dipoles more than r²SCAN's do, so it probably exaggerates differences between layers. The slab's free faces can set its gap. The melt's height is fixed by an assumed volume for each oxide, which the added thickness mostly repeats.", "note": "This is one small glass. Its step scatters from glass to glass by 0.6 to 1.2 V, depending on the layer, so only the mean of many is a prediction. A state's shares are of its weight inside VASP's PAW spheres, and another division would give other shares.", "zero_of_the_shifts": "The blank only adds HfO₂ to HfO₂, which should shift nothing, yet its vacuum step lies 0.41 ± 0.05 V from that of the stack with no layer, for an unknown cause. So the zero of these shifts is unsure by about that much, and those from the blank were mostly more negative than the measured ones.", "threshold_shift_of_all_cells_V": {"mean": -0.701, "standard_error": 0.078, "cells": 128, "mean_from_the_stack_with_no_layer": -0.291}, "r2SCAN": {"vacuum_step_hafnia_less_silica_eV": 0.302, "slab_gap_eV": 3.528, "highest_filled_state_shares": {"O": 0.94, "Si": 0.0, "Hf": 0.06, "Gd": 0.0}, "lowest_empty_state_shares": {"O": 0.47, "Si": 0.29, "Hf": 0.01, "Gd": 0.23}, "threshold_shift_V": -2.294, "largest_force_left_eV_per_angstrom": 0.105, "dopants": {"Gd": {"effective_coordination_number": 5.29, "oxygen_bond_angstrom": 2.282, "share_of_its_oxygens_on_Si": 0.42, "share_of_its_oxygens_on_Hf": 0.53}}, "Si_O_Si_bridges": 40, "oxygens_on_one_Si": 15, "O_O_bonds": 0}, "structure_from_the_learned_potentials": {"cell_angstrom": [10.5, 10.5, 31.0], "elements": "O O Si O Si Si Si O O O O Si O O O O O O O Si O Si O Si O Si Si O O Si O Si O O O O O Si O O Si O Si Si O O Si O O O O Si Si O O O Si O Si O O O O O O O O Si O Si Si O Hf O O Hf O Hf O O Hf O Hf O O O O O Hf Hf O O Hf O O O O Hf O O Hf O O O O O O O Hf Hf O O O O Hf O Hf O Hf Hf O O Hf Hf Hf O O Hf O O Hf O Hf O O O O Hf O Hf O O O O O Gd O Gd Gd O Gd Gd Gd O O O Gd O O O Gd O Gd O O O O O O Gd Gd O O Gd", "tags": "011100011011011010010101011011011011110001000101111110110001100010011101221111111222212112211211212112111122122121222221122211212222211122112121111111111111111111111111111111", "positions_angstrom": [[1.367, 3.552, 9.043], [2.072, 4.881, 11.117], [7.01, 4.678, 9.45], [4.178, 2.503, 13.268], [2.68, 0.043, 7.248], [1.785, 3.06, 7.547], [7.221, 2.867, 5.932], [6.694, 7.726, 14.799], [9.002, 9.022, 10.961], [1.906, 1.447, 7.48], [6.395, 9.243, 11.374], [4.841, 9.209, 11.791], [5.672, 4.278, 8.635], [10.186, 9.514, 20.394], [8.125, 5.833, 12.939], [3.459, 10.0, 8.594], [4.209, 0.169, 12.038], [0.466, 3.497, 6.622], [2.461, 7.602, 8.574], [0.28, 3.404, 12.946], [6.526, 1.433, 5.531], [3.238, 6.631, 16.354], [8.234, 2.994, 7.284], [7.684, 9.857, 10.577], [9.153, 5.465, 6.554], [6.877, 5.109, 12.373], [7.09, 2.317, 11.04], [6.089, 9.77, 6.765], [7.877, 0.919, 11.068], [5.402, 7.135, 14.062], [8.081, 5.749, 8.873], [0.144, 8.806, 10.919], [0.534, 2.779, 11.458], [5.876, 3.805, 6.145], [2.382, 0.119, 14.468], [0.495, 7.172, 11.159], [6.434, 5.299, 10.848], [1.775, 3.364, 10.582], [10.291, 7.312, 7.867], [7.688, 7.738, 7.342], [4.943, 3.433, 7.456], [9.503, 2.494, 13.486], [8.811, 6.591, 7.675], [9.366, 3.856, 6.402], [3.839, 0.305, 6.1], [3.889, 8.425, 10.734], [5.399, 0.698, 6.497], [3.019, 2.362, 10.838], [0.043, 4.99, 12.739], [7.769, 3.734, 15.01], [2.327, 7.913, 16.073], [1.172, 5.946, 12.0], [7.9, 2.549, 13.947], [5.242, 8.067, 8.555], [7.731, 3.297, 9.948], [1.468, 3.075, 13.974], [3.756, 8.474, 9.126], [8.5, 3.417, 5.012], [6.584, 8.789, 7.932], [5.52, 2.097, 10.93], [2.183, 6.403, 13.168], [1.533, 9.385, 6.952], [3.312, 3.668, 7.245], [7.314, 9.8, 8.981], [8.498, 3.384, 18.548], [0.505, 9.265, 9.344], [5.182, 1.82, 7.687], [1.366, 0.886, 17.792], [7.192, 3.304, 12.491], [4.184, 1.796, 11.829], [1.046, 8.33, 8.13], [0.896, 9.585, 12.096], [8.372, 9.689, 24.453], [4.874, 0.625, 25.98], [4.246, 6.571, 15.031], [1.49, 8.65, 20.095], [1.318, 10.05, 22.331], [5.067, 3.677, 20.699], [4.935, 4.803, 22.366], [6.898, 5.434, 16.758], [10.109, 0.614, 21.594], [10.12, 5.557, 24.172], [1.368, 4.438, 24.457], [3.122, 0.301, 24.169], [3.121, 5.548, 24.162], [10.002, 5.197, 20.48], [10.122, 0.306, 24.161], [6.565, 5.32, 20.398], [1.103, 3.668, 20.697], [6.622, 7.024, 25.554], [1.37, 0.623, 25.982], [6.279, 8.188, 18.028], [9.0, 1.246, 18.239], [1.368, 3.065, 25.931], [1.301, 4.874, 22.331], [4.509, 1.807, 20.959], [4.867, 3.067, 25.935], [8.327, 3.854, 20.564], [3.12, 3.023, 23.975], [8.802, 9.648, 17.672], [6.518, 0.608, 21.517], [8.369, 5.877, 25.988], [2.624, 1.799, 17.314], [8.34, 4.922, 22.407], [1.275, 7.306, 21.655], [8.368, 0.744, 19.991], [10.121, 8.28, 23.974], [6.621, 8.278, 23.971], [6.622, 6.407, 22.19], [10.122, 7.027, 25.56], [4.872, 5.875, 25.976], [4.925, 10.244, 22.443], [10.122, 3.03, 23.974], [8.34, 7.409, 21.654], [3.122, 7.022, 25.55], [3.122, 8.274, 23.966], [10.123, 1.773, 25.555], [6.623, 0.306, 24.164], [6.622, 1.771, 25.559], [3.116, 0.615, 21.904], [6.173, 9.816, 20.082], [8.373, 0.623, 25.981], [1.371, 9.688, 24.453], [3.122, 1.772, 25.559], [10.047, 6.359, 22.143], [8.187, 6.642, 18.867], [8.371, 8.319, 25.927], [3.195, 6.324, 21.597], [4.871, 8.316, 25.924], [8.374, 3.065, 25.929], [4.871, 4.434, 24.456], [6.622, 5.553, 24.165], [8.372, 4.44, 24.459], [8.324, 10.403, 22.345], [9.783, 2.66, 21.174], [1.182, 4.14, 18.72], [1.374, 8.317, 25.926], [4.873, 9.688, 24.453], [6.849, 2.651, 21.131], [6.288, 6.21, 18.41], [1.374, 5.876, 25.983], [4.161, 6.43, 17.66], [6.616, 3.026, 23.978], [1.668, 1.944, 21.474], [0.534, 7.482, 18.748], [8.232, 6.016, 15.109], [4.478, 3.318, 15.913], [3.166, 4.007, 17.848], [6.944, 9.724, 16.354], [0.456, 1.458, 19.006], [10.067, 5.62, 18.241], [3.88, 1.198, 15.5], [6.543, 3.281, 16.894], [3.175, 4.553, 20.403], [5.294, 3.958, 18.644], [4.913, 10.255, 16.735], [4.436, 9.203, 18.769], [1.779, 9.826, 18.077], [3.193, 7.445, 19.944], [0.066, 9.09, 14.703], [1.986, 8.54, 13.852], [7.376, 1.296, 17.053], [0.345, 0.658, 14.362], [4.67, 8.315, 13.165], [4.945, 7.286, 21.836], [2.434, 5.223, 16.138], [0.192, 0.842, 16.588], [3.033, 10.03, 20.279], [7.333, 1.115, 14.248], [8.177, 8.762, 19.669], [0.23, 8.6, 16.838], [5.574, 5.647, 13.257], [9.847, 6.586, 16.292], [3.351, 4.403, 14.228]]}, "structure_after_r2SCAN": {"cell_angstrom": [10.5, 10.5, 31.0], "elements": "O O Si O Si Si Si O O O O Si O O O O O O O Si O Si O Si O Si Si O O Si O Si O O O O O Si O O Si O Si Si O O Si O O O O Si Si O O O Si O Si O O O O O O O O Si O Si Si O Hf O O Hf O Hf O O Hf O Hf O O O O O Hf Hf O O Hf O O O O Hf O O Hf O O O O O O O Hf Hf O O O O Hf O Hf O Hf Hf O O Hf Hf Hf O O Hf O O Hf O Hf O O O O Hf O Hf O O O O O Gd O Gd Gd O Gd Gd Gd O O O Gd O O O Gd O Gd O O O O O O Gd Gd O O Gd", "tags": "011100011011011010010101011011011011110001000101111110110001100010011101221111111222212112211211212112111122122121222221122211212222211122112121111111111111111111111111111111", "positions_angstrom": [[1.367, 3.552, 9.043], [2.015, 5.013, 11.075], [6.973, 4.738, 9.483], [4.112, 2.636, 13.302], [2.68, 0.043, 7.248], [1.785, 3.06, 7.547], [7.221, 2.867, 5.932], [6.597, 7.95, 14.782], [8.951, 9.114, 10.96], [1.906, 1.447, 7.48], [6.319, 9.365, 11.375], [4.762, 9.336, 11.789], [5.672, 4.278, 8.635], [9.952, 9.844, 20.431], [8.051, 5.974, 12.896], [3.459, 10.0, 8.594], [4.108, 0.286, 12.023], [0.466, 3.497, 6.622], [2.461, 7.602, 8.574], [0.22, 3.644, 12.967], [6.526, 1.433, 5.531], [3.11, 6.928, 16.372], [8.234, 2.994, 7.284], [7.629, 9.938, 10.588], [9.153, 5.465, 6.554], [6.777, 5.268, 12.376], [7.026, 2.411, 11.095], [6.089, 9.77, 6.765], [7.807, 1.006, 11.063], [5.3, 7.336, 14.081], [8.081, 5.749, 8.873], [0.087, 8.896, 10.905], [0.469, 2.954, 11.5], [5.876, 3.805, 6.145], [2.142, 0.39, 14.444], [0.437, 7.279, 11.099], [6.343, 5.402, 10.835], [1.723, 3.475, 10.606], [10.291, 7.312, 7.867], [7.688, 7.738, 7.342], [4.943, 3.433, 7.456], [9.408, 2.832, 13.517], [8.811, 6.591, 7.675], [9.366, 3.856, 6.402], [3.839, 0.305, 6.1], [3.865, 8.493, 10.728], [5.399, 0.698, 6.497], [2.957, 2.476, 10.874], [0.005, 5.218, 12.716], [7.577, 3.956, 15.023], [2.218, 8.221, 16.09], [1.159, 6.114, 11.964], [7.819, 2.775, 13.984], [5.242, 8.067, 8.555], [7.697, 3.378, 10.005], [1.392, 3.332, 14.013], [3.756, 8.474, 9.126], [8.5, 3.417, 5.012], [6.584, 8.789, 7.932], [5.457, 2.202, 10.968], [2.171, 6.613, 13.102], [1.533, 9.385, 6.952], [3.312, 3.668, 7.245], [7.314, 9.8, 8.981], [8.281, 3.679, 18.592], [0.505, 9.265, 9.344], [5.182, 1.82, 7.687], [1.174, 1.168, 17.86], [7.08, 3.442, 12.517], [4.115, 1.919, 11.872], [1.046, 8.33, 8.13], [0.833, 9.71, 12.043], [8.103, 10.018, 24.456], [4.605, 0.954, 25.983], [4.153, 6.804, 15.072], [1.26, 8.965, 20.214], [1.068, 10.363, 22.344], [4.823, 4.008, 20.733], [4.673, 5.125, 22.386], [6.753, 5.733, 16.778], [9.866, 0.935, 21.629], [9.85, 5.886, 24.174], [1.098, 4.767, 24.46], [2.853, 0.63, 24.171], [2.851, 5.878, 24.165], [9.765, 5.496, 20.54], [9.853, 0.635, 24.163], [6.324, 5.643, 20.429], [0.847, 3.977, 20.762], [6.353, 7.354, 25.556], [1.101, 0.952, 25.984], [6.094, 8.485, 18.076], [8.792, 1.568, 18.302], [1.098, 3.394, 25.934], [1.063, 5.19, 22.365], [4.244, 2.155, 21.01], [4.598, 3.396, 25.938], [8.084, 4.178, 20.612], [2.85, 3.352, 23.978], [8.636, 9.962, 17.727], [6.248, 0.956, 21.548], [8.1, 6.206, 25.99], [2.43, 2.096, 17.403], [8.074, 5.236, 22.426], [1.018, 7.612, 21.727], [8.105, 1.069, 20.01], [9.851, 8.609, 23.977], [6.352, 8.607, 23.973], [6.357, 6.724, 22.224], [9.852, 7.356, 25.562], [4.602, 6.204, 25.979], [4.664, 10.586, 22.46], [9.853, 3.359, 23.976], [8.089, 7.707, 21.697], [2.853, 7.351, 25.553], [2.852, 8.603, 23.969], [9.854, 2.102, 25.558], [6.354, 0.635, 24.166], [6.353, 2.1, 25.561], [2.865, 0.949, 21.946], [5.896, 10.181, 20.106], [8.103, 0.952, 25.984], [1.102, 10.017, 24.455], [2.852, 2.101, 25.562], [9.786, 6.678, 22.182], [7.978, 6.947, 18.915], [8.102, 8.648, 25.929], [2.936, 6.615, 21.656], [4.601, 8.646, 25.927], [8.104, 3.394, 25.932], [4.602, 4.763, 24.459], [6.353, 5.882, 24.168], [8.102, 4.769, 24.461], [8.057, 10.72, 22.341], [9.525, 2.963, 21.184], [0.93, 4.379, 18.782], [1.104, 8.646, 25.928], [4.603, 10.017, 24.455], [6.597, 2.98, 21.139], [6.123, 6.509, 18.438], [1.104, 6.205, 25.985], [3.996, 6.764, 17.705], [6.347, 3.356, 23.98], [1.395, 2.256, 21.523], [0.341, 7.783, 18.832], [8.123, 6.265, 15.11], [4.284, 3.591, 15.943], [2.933, 4.325, 17.918], [6.802, 9.986, 16.378], [0.231, 1.708, 19.061], [9.85, 5.905, 18.289], [3.635, 1.452, 15.557], [6.334, 3.558, 16.961], [2.927, 4.866, 20.435], [5.079, 4.282, 18.692], [4.731, 10.52, 16.723], [4.171, 9.48, 18.791], [1.635, 10.12, 18.116], [2.931, 7.745, 20.018], [-0.128, 9.304, 14.692], [1.839, 8.783, 13.864], [7.221, 1.576, 17.053], [0.07, 0.894, 14.41], [4.573, 8.495, 13.175], [4.679, 7.584, 21.89], [2.279, 5.536, 16.148], [0.036, 1.124, 16.621], [2.785, 10.351, 20.341], [7.448, 1.27, 14.255], [7.918, 9.106, 19.749], [0.063, 8.896, 16.905], [5.489, 5.846, 13.267], [9.72, 6.878, 16.309], [3.264, 4.643, 14.253]]}, "run_times": ["melt and quench of 2 cells with the learned potential PET-MAD, 64 runs (174 atoms): 2,160 to 6,438 s each on 4 vCPUs (AMD EPYC, Intel Xeon).", "r²SCAN relaxation in VASP, 128 runs (174 atoms): 1,332 to 7,507 s each on 16 vCPUs (AMD EPYC, Intel Xeon).", "HSE06 single point in VASP, 4 runs (174 atoms): 1,498 to 1,744 s each on 16 vCPUs (AMD EPYC)."]}